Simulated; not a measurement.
{"formula": "La3MoO7", "space_group": "Cmcm", "property": "magnetic ordering temperature, exchange couplings and magnons", "method": {"name": "r²SCAN+U (U = 2.7 eV on Mo) fit to collinear orders' energies, with a classical Monte Carlo", "program": "The DFT code and UppASD 6.0.2", "known_error": "On oxides and fluorides with a U it was mostly too low, and came within a quarter of the measured ordering temperature for 7 of 9 in our first test but only 1 of 11 in a second, where it gave 0.1 to 2 times the measured one, and it was far too high for a ferromagnetic iodide."}, "notes": ["The couplings are from the energies of collinear orders, with the relaxed crystal held. 14 runs were made, in cells of up to 44 atoms. The k-meshes have 16 to 36 points.", "The magnons are from linear spin-wave theory without anisotropy.", "The Curie–Weiss temperature is much rougher than an ordering temperature, and can have the wrong sign where couplings compete.", "A coupling's neighbours are the number of such pairs that an atom of its first site has, on average.", "With the same couplings, quantum spins S would have mean-field and Curie–Weiss temperatures (S + 1)/S times as large as these classical ones.", "With a U the couplings and magnons may still be too strong. Classical spins order too low, which can hide that in the temperature.", "The remaining notes are on the crystal's structure and ground state.", "The gap in r²SCAN+U may be too narrow, but a U on Mo or W can also open a gap in a crystal that is really a metal.", "r²SCAN+U can choose the wrong magnetic order, or give one to a crystal that really has none.", "A U can give moments to a compound with one d electron that really has none, as it does the metal SrVO₃, and VO₂, whose ions really pair."], "caution": "Some of these results are doubtful; see the notes after them.", "values": {"neel_temperature_K": 4.4, "mean_field_temperature_K": 8.0, "curie_weiss_temperature_K": -4.2, "model_keeps_the_order": true, "magnon_bandwidth_meV": 4.5, "fastest_magnon_speed_km_per_s": 1.9, "slowest_magnon_speed_km_per_s": 1.1, "mean_spins_with_what_they_induce_μB": {"Mo": 1.0}, "chief_couplings": [{"pair": "Mo–Mo", "distance_Å": 3.91, "neighbours": 2, "spins": "opposed", "J_meV": -0.88}, {"pair": "Mo–Mo", "distance_Å": 6.72, "neighbours": 4, "spins": "opposed", "J_meV": 0.05}, {"pair": "Mo–Mo", "distance_Å": 7.77, "neighbours": 8, "spins": "parallel", "J_meV": 0.09}, {"pair": "Mo–Mo", "distance_Å": 7.81, "neighbours": 2, "spins": "parallel", "J_meV": -0.1}]}, "structure": {"cell": {"a": 7.719, "b": 10.992, "c": 7.814}, "sites": [["La", "4a", 0, 0, 0], ["La", "8g", 0.2332, 0.2674, 0.25], ["Mo", "4b", 0, 0.5, 0], ["O", "4c", 0, 0.133, 0.25], ["O", "4c", 0, 0.4411, 0.25], ["O", "4c", 0, 0.871, 0.25], ["O", "16h", 0.189, 0.3812, 0.527]], "relaxed_in": "r²SCAN+U (U = 2.7 eV on Mo)", "starting_structure": "a calculated one from the Alexandria database"}, "ground_state": {"method": "r²SCAN+U", "program": "dft", "energy_above_hull_meV_per_atom": 19, "magnetic_order": "antiferromagnetic"}, "notes_on_the_results": {"notes": ["They are fitted to E = −Σ J e·e over pairs of unit vectors, so a positive J favours parallel spins. There are 5 couplings, out to 7.8 Å, which take in those of longer bonds. Of the couplings, 1 is too small to tell from none, and taken as none. The fit misses the energies by 0.03 meV per spin, where those energies span 2.4 meV per spin. So large a misfit could hide weak couplings that matter, so the results are rough.", "All of one atom's couplings add up to: Mo +2.08 meV. In such a sum each counts as positive where it favours this order. In the model, parallel spins lie 1.6 meV per spin above this order, with the structure held.", "In the model this order is stable against every small turn, so no spiral, canting or other order lies lower.", "The remaining notes are on the crystal's structure and ground state.", "The crystal lies 19 meV per atom above another structure of this formula, one from the Materials Project in space group P2_12_12_1."]}, "run_times": {"this_property": ["r²SCAN+U single point, 13 runs (spin-polarised): from 11 s (22 atoms, 36 k-points) to 32 s (44 atoms, 24 k-points) on 16 vCPUs, summing to 4.5 min.", "r²SCAN+U single point (22 atoms, 36 k-points, spin-polarised): 26 s on 4 vCPUs (AMD EPYC).", "UppASD, classical Heisenberg Monte Carlo temperature scan with the model's ground state and spin waves (4 spins and 32 couplings per cell, supercells of some thousands of spins): 28 s on 16 vCPUs (Intel Xeon).", "Together these used 82 vCPU-minutes."]}}